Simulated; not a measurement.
{"formula": "Ti8FeSi2", "space_group": "Immm", "property": "orbital make-up of the electronic states", "method": {"name": "r²SCAN, with Löwdin's projections of the states", "program": "our DFT code", "known_error": "In our tests on 61 crystals, our DFT code and VASP agreed within 0.05 eV on a centre and 1 point on a share nine times in ten, but another choice of orbitals often changes a share by 10 to 60% of itself, and typically moves a centre by 0.1 eV, or by 0.3 for an early metal's d and 0.7 for a metal's p."}, "notes": ["Our DFT code projects the states on free atoms' orbitals, made orthogonal by Löwdin's method, and our own script averages over energy, so counts and shares are approximate.", "A shell's centre is the mean energy of the middle 80% of its filled states, over all its element's atoms, and its marks are the means around their 10% and 90% points. Its count includes its share of the bonds, so a formally empty shell has one too.", "Energies are from the Fermi level, and states are counted down to −12 eV, or −17 for Ti 3d and Si 3p. A shell may have gaps between its marks, so its centre is a mean and needn't be a level. Weight in a distant band can pull a mark far out, and the centre too.", "Densities of states are of both spins, and are converged to about 5%, except beside narrow peaks and in dips. Those at the Fermi level are averaged over about 0.1 eV, so beside a steep edge they take in its tail.", "The rest of the states lies in shells that aren't named, such as most elements' outer s, or in no orbital, as between the atoms. Most metals' empty p shells aren't projected on, so their neighbours' counts and shares take in part of that weight.", "The remaining notes are on the crystal's structure and ground state.", "r²SCAN puts the magnetic metals Cr, Fe and Co too low in energy beside many of their compounds, so one that has been made can seem unstable, most of all where that element is among its competing phases."], "caution": "The crystal's structure or ground state is in some doubt; see the notes after the results.", "values": {"filled_shells": {"Ti 3d": {"electrons_per_atom": 3.0, "centre_eV": -1.64, "lower_mark_eV": -3.7, "upper_mark_eV": -0.4}, "Fe 3d": {"electrons_per_atom": 6.9, "centre_eV": -2.26, "lower_mark_eV": -3.0, "upper_mark_eV": -1.2}, "Si 3p": {"electrons_per_atom": 3.3, "centre_eV": -3.41, "lower_mark_eV": -4.9, "upper_mark_eV": -1.7}}, "states_at_the_fermi_level_per_eV_per_atom": 0.8, "mean_states_per_eV_per_atom_in_ranges_from_the_fermi_level": {"−1.5 to 0 eV": 0.91, "−0.3 to 0 eV": 0.67, "0 to 0.3 eV": 0.89, "0 to 1.5 eV": 1.05}, "shares_at_the_fermi_level_percent": {"Ti 3d": 83, "Fe 3d": 6, "Si 3p": 3, "the rest": 8}, "states_at_the_fermi_level_per_eV_per_atom_of_its_element": {"Ti 3d": 0.92, "Fe 3d": 0.51, "Si 3p": 0.13}}, "structure": {"cell": {"a": 4.441, "b": 5.923, "c": 12.925}, "sites": [["Ti", "4g", 0, 0.2599, 0], ["Ti", "4i", 0, 0, 0.1797], ["Ti", "8l", 0, 0.2363, 0.3628], ["Fe", "2b", 0, 0.5, 0.5], ["Si", "4j", 0.5, 0, 0.3144]], "relaxed_in": "r²SCAN", "starting_structure": "a calculated one from the Alexandria database"}, "ground_state": {"method": "r²SCAN", "program": "our DFT code", "energy_above_hull_meV_per_atom": 99, "magnetic_order": "antiferromagnetic", "kind_of_order_is_decided_in_this_method": false}, "notes_on_the_results": {"notes": ["Within 1.5 eV of the Fermi level the density of states, per eV and atom and averaged over about 0.1 eV, is highest (1.54) at the upper end of that range. Within 1.5 eV of the Fermi level it is lowest (0.63) at −0.25 eV.", "The remaining notes are on the crystal's structure and ground state.", "The magnetic order is undecided, since the lowest states are too close to rank with confidence. DFT often gives a metal weak moments that the real one lacks, so this one's may not be real."]}, "run_times": {"this_property": ["Our DFT code, r²SCAN single point with density of states (22 atoms, 144 k-points, 825-point k-mesh for the density of states, spin-polarised): 2.7 min on 16 vCPUs (AMD EPYC)."]}}